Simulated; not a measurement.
{"formula": "Ge0.857Pb0.143Te", "space_group": "R3m", "property": "random alloy", "of": {"alloy": "Ge1-xPbxTe", "x": 0.143}, "method": {"name": "r²SCAN+rVV10 on a special quasirandom cell of 70 atoms, at 0 K and without the entropy of mixing; the gap is HSE06's without spin–orbit coupling, self-consistent on one k-point, plus what a dense mesh adds in the end members, and with degenerate band edges averaged", "program": "Our DFT code, and icet 4.0 for the arrangement", "known_error": "In our tests on 56 compounds of Tl, Pb or Bi, HSE06 without spin–orbit coupling missed the measured gap by 0.5 eV on average, and was usually too wide; in 15 alloys, mostly of tetrahedral semiconductors, its bowing was 0.2 eV off on average."}, "notes": ["A point with no name holds a band edge of an end member, and in the alloy may lie on a valley's slope.", "The distances are means over each shared site's 6 nearest atoms.", "The formation energy is relative to diamond Ge, fcc Pb and trigonal Te.", "Our list of phases has no other structure of this formula, so none was compared.", "Coordinates of k are in the reciprocal axes of the conventional cell."], "values": {"band_gap_eV": 0.86, "band_gap_with_spin_orbit_eV": null, "gap_type": "indirect", "valence_top_at": "near k = (0.17, 0, 0.76)", "conduction_bottom_at": "zone-boundary point k = (0.5, 0, 0.5)", "least_direct_gap_eV": 1.1, "gaps_to_the_conduction_edge_at_other_points_eV": {"near k = (0.37, 0, 0.44)": 1.1, "zone-boundary point k = (0, 0, 1.5)": 1.21}, "bowing_at_this_x_eV": -0.38, "end_members_gaps_in_this_structure_eV": {"GeTe": 0.72, "PbTe": 1.15}, "mixing_energy_meV_per_atom": 17.4, "interaction_parameter_eV_per_shared_site": 0.284, "formation_energy_eV_per_atom": -0.091, "density_g_per_cm3": 6.4, "volume_Å3_per_atom": 28.47, "volume_above_vegards_law_percent": 1.3, "mean_nearest_neighbour_distances_Å": {"Ge–Te": 3.05, "Pb–Te": 3.19}}, "structure": {"cell": {"a": 4.233, "c": 11.007}, "sites": [[{"Ge": 0.857, "Pb": 0.143}, "3a", 0, 0, 0], ["Te", "3a", 0, 0, 0.4676]], "relaxed_in": "r²SCAN+rVV10", "starting_structure": "one between the relaxed GeTe and PbTe, both begun in the structure of GeTe, which is a calculated one from the Materials Project"}, "ground_state": {"method": "r²SCAN+rVV10", "program": "our DFT code", "energy_above_hull_meV_per_atom": 38}, "repeats": [{"of": "a random alloy's supercell", "report": ["Where the record gives no value, any figure that this repeat has for it isn't a value either.", "VASP and our DFT code each calculated the alloy's cell and its end members' again in r²SCAN+rVV10, with the atoms held. The cell had fewer k-points than for its values, whose error the two codes share.", "VASP's mixing energy is 0.0 meV per atom higher, and its forces on the cell differ by up to 0.02 eV/Å.", "On those k-points the cell's gap is 0.67 eV in VASP, and 0.68 in our DFT code. HSE06 wasn't repeated."], "run_times": {"this_calculation": ["Our DFT code, r²SCAN+rVV10 single point with band energies (70 atoms, 1 k-point, bands at 2 k-points): 29 s on 16 vCPUs (AMD EPYC).", "Our DFT code, r²SCAN+rVV10 single point with band energies, 2 runs (2 atoms, bands at 2 k-points): 6 s (9×9×9 k-mesh) and 6 s (8×8×8 k-mesh) on 4 vCPUs (AMD EPYC)."]}}], "notes_on_the_results": {"notes": ["The gap with spin–orbit coupling has no value, since the coupling may have inverted r²SCAN+rVV10's bands, whose gap is 0.68 eV without it. Taken as it stands, the coupling's change of −0.18 eV would give 0.68 eV.", "The bowing is of the gap from near k = (0.17, 0, 0.76) to zone-boundary point k = (0.5, 0, 0.5), which is 0.72 eV in GeTe and 1.34 in PbTe.", "Among measured and predicted phases the hull is of GeTe (R-3m) and PbTe (Fm-3m), and lies 21 meV per atom below the end members in this structure, from which the mixing energy is taken.", "The structure is the supercell's average, in GeTe's symmetry, and the atoms lie up to 0.31 Å from its sites. A learned potential took the relaxation's first steps, and DFT finished it."]}, "run_times": {"this_property": ["Our DFT code, r²SCAN+rVV10 single point, 6 runs (2 atoms): from 4 s (196 k-points, spin-polarised) to 11 s (280 k-points) on 4 vCPUs, summing to 43 s.", "Our DFT code, r²SCAN+rVV10 relaxation, 6 runs (2 atoms): from 7 s (7×7×7 k-mesh, 8 steps) to 12 s (8×8×8 k-mesh, 4 steps) on 4 vCPUs, summing to 53 s.", "Our DFT code, r²SCAN+rVV10 relaxation (70 atoms, 2×2×2 k-mesh, 7 steps): 2.1 min on 16 vCPUs (AMD EPYC).", "Our DFT code, r²SCAN+rVV10 single point with band energies, 7 runs (2 atoms): from 6 s (5×5×5 k-mesh, bands at 32 k-points) to 11 s (432 k-points, bands at 249 k-points) on 4 vCPUs, summing to 53 s.", "Our DFT code, r²SCAN+rVV10 single point with band energies (70 atoms, 1 k-point, bands at 10 k-points): 70 s on 16 vCPUs (AMD EPYC).", "Our DFT code, r²SCAN+rVV10+SOC single point with band energies, 3 runs (2 atoms): from 8 s (6×6×6 k-mesh, bands at 10 k-points) to 11 s (35 k-points, bands at 5 k-points) on 4 vCPUs, summing to 28 s.", "Our DFT code, r²SCAN+rVV10+SOC single point with band energies (70 atoms, 1 k-point, bands at 2 k-points): 1.9 min on 16 vCPUs (AMD EPYC).", "The learned potential PET-MAD, first guess at the structure, which DFT may not use (2 atoms): 13 s on 4 vCPUs (AMD EPYC).", "The learned potential PET-MAD, relaxations of the shaken end members, with the choice of their supercell (70 atoms): 44 s on 4 vCPUs (Intel Xeon).", "Our DFT code, HSE06 single point with band energies, 4 runs (2 atoms, bands at 5 k-points): from 9 s (35 k-points) to 14 s (7×7×7 k-mesh) on 16 vCPUs (AMD EPYC), summing to 46 s.", "icet and the learned potential PET-MAD, search for a special quasirandom structure, and its relaxation to start DFT from (70 atoms): 35 s on 4 vCPUs (Intel Xeon).", "Our DFT code, HSE06 single point with unfolded bands (70 atoms, 1 k-point, bands at 4 k-points): 53 min on 16 vCPUs (AMD EPYC).", "Together these used 16 vCPU-hours.", "Of these, the runs added for a random alloy's supercell (methods run: r²SCAN+rVV10, a learned potential, HSE06, r²SCAN+rVV10+SOC) used 16 vCPU-hours.", "A calculation may also rest on runs that weren't added for it.", "Its runs, timed or not, include those on its pure end members."]}}